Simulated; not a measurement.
{"formula": "LiNpS2", "space_group": "I4_1/amd", "property": "relaxed structure and formation energy", "method": {"name": "r²SCAN", "program": "dft", "known_error": "On compounds of Pa to Cm in our tests, with or without rVV10, it missed over 50 measured formation enthalpies by 0.07 to 0.08 eV per atom and 147 volumes by 2.2% on average."}, "notes": ["A learned potential took the relaxation's first steps, and DFT finished it. No distortion of lower symmetry was looked for, except any that an order of spins or orbitals brings, so the crystal may be unstable against one.", "The values with spin–orbit coupling rest on a further run, with no atom moved and the spins started along c. All the others leave it out. With Pa to Cm we haven't tested the coupling's effect on the formation energy against measurement, and it can differ much between functionals and between programs.", "The hull is built from a list of measured and predicted phases of these elements, in the same method. Most of those were relaxed by a learned potential and then loosely by DFT, which in a few left the potential's cell as it was.", "In our tests the cohesive energies of Th to Cm missed by up to 1 eV per atom.", "The formation energy is relative to bcc Li, α-Np and orthorhombic S₈.", "Our list of phases has no other structure of this formula, so none was compared.", "A partly filled 5f shell has several states in r²SCAN, and a calculation can end in one that is up to 0.1 eV per atom above the lowest, with another gap and another ranking of the magnetic orders.", "The moments on neptunium are the spins alone, without the orbital moment, which opposes the spin and is usually as large or larger. The real moments on neptunium, and their order, may be quite different, or they may vanish.", "Neptunium has no stable isotope, so this crystal is radioactive.", "With spin–orbit coupling a gap in r²SCAN is usually too narrow, so it needn't be nearer the real one than the gap without.", "r²SCAN can choose the wrong magnetic order, or give one to a crystal that really has none."], "caution": "Some of these results are doubtful; see the notes after them.", "structure": {"origin_choice": 2, "cell": {"a": 5.575, "c": 11.41}, "sites": [["Li", "4a", 0, 0.75, 0.125], ["Np", "4b", 0, 0.25, 0.375], ["S", "8e", 0, 0.25, 0.1292]], "relaxed_in": "r²SCAN", "before_relaxation": {"source": "a calculated one from the Alexandria database", "left_out_as_compressed": true, "compared_with": "the relaxed cell, which is over 3% larger"}}, "values": {"formation_energy_eV_per_atom": -1.894, "energy_above_hull_meV_per_atom": 36, "cohesive_energy_eV_per_atom": 4.86, "band_gap_eV": 0.25, "gap_is_direct": false, "least_direct_gap_eV": 0.29, "density_g_per_cm3": 5.77, "volume_Å3_per_atom": 22.17, "magnetic_order": "ferromagnetic", "kind_of_order_is_decided_in_this_method": false, "net_moment_μB_per_formula_unit": 4.0, "formation_energy_with_spin_orbit_eV_per_atom": -1.848, "band_gap_with_spin_orbit_eV": 0.0, "dimensions_of_bonding": 3, "is_polar": false, "nearest_neighbours_Å": {"Li–S": 2.79, "Np–S": 2.79}, "neighbours": {"Li": "6 S (4 at 2.79 and 2 at 2.90 Å) [LiS₆ octahedron]", "Np": "6 S (4 at 2.79 and 2 at 2.80 Å) [NpS₆ octahedron]", "S": "3 Np (2 at 2.79 and 1 at 2.80 Å) and 3 Li (2 at 2.79 and 1 at 2.90 Å)"}, "shortest_distances_of_other_pairs_Å": {"Li–Np": 3.94, "Li–Li": 3.99, "Np–Np": 3.99}, "lowest_mixture_of_other_formulas": [{"formula": "Np2S3", "space_group": "Pnma", "share_of_atoms": 0.625, "formation_energy_eV_per_atom": -2.181, "structure_is_from": "the Materials Project"}, {"formula": "Li2S", "space_group": "Fm-3m", "share_of_atoms": 0.375, "formation_energy_eV_per_atom": -1.511, "structure_is_from": "the Materials Project"}], "energy_above_that_mixture_meV_per_atom": 36}, "notes_on_the_results": {"notes": ["Opposed spins lay about as low or lower in the rougher runs, and that order may not have been relaxed in the structure by which parallel spins then gained, so the kind of order isn't decided.", "Through its 6 S, Li shares edges with 4 Li and 8 Np, and corners with 4 Li (Li–S–Li 178°) and 2 Np. Through its 6 S, Np shares edges with 8 Li and 4 Np, and corners with 2 Li and 4 Np (Np–S–Np 178°).", "A distortion to a lower symmetry strains the crystal by up to 0.4%, which is averaged out in the structure that is given.", "The band gap is indirect, from Γ to a point near k = (0, 0, 0.89). Both edges of the gap belong to the majority spin. The least direct gap within one spin lies at Γ. r²SCAN puts the filled 5f levels of neptunium too high and the empty ones too low, so the real gap may be much wider than r²SCAN's. Here k is in the reciprocal axes of the conventional cell.", "With spin–orbit coupling any gap is at most 0.05 eV."]}, "run_times": {"relaxation_and_ground_state": ["The learned potential PET-OMat, first guess at the structure, which DFT may not use (8 atoms): 7 s on 4 vCPUs (AMD EPYC).", "r²SCAN single point, 6 runs (8 atoms, spin-polarised): from 27 s (75 k-points) to 2.7 min (200 k-points) on 4 vCPUs (Intel Xeon), summing to 8.2 min.", "r²SCAN single point, 7 runs (16 atoms, spin-polarised, light settings): from 12 s to 3.2 min (both of those: 128 k-points) on 16 vCPUs, summing to 7.9 min.", "r²SCAN relaxation, 7 runs (spin-polarised): from 51 s (16 atoms, 60 k-points, 4 steps) to 11 min (16 atoms, 120 k-points, 7 steps) on 16 vCPUs, summing to 31 min.", "r²SCAN single point with band energies, 3 runs (8 atoms, 200 k-points, spin-polarised): from 38 s (bands at 10 k-points) to 54 s (bands at 173 k-points) on 16 vCPUs (Intel Xeon), summing to 2.2 min.", "r²SCAN single point with band energies (8 atoms, 75 k-points, bands at 14 k-points, spin-polarised): 62 s on 4 vCPUs (Intel Xeon).", "r²SCAN+SOC single point with band energies (8 atoms, 75 k-points, bands at 14 k-points): 89 s on 16 vCPUs (Intel Xeon).", "Together these used 12 vCPU-hours."]}}